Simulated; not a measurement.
{"guest": "Ga", "face": "RhAl(110)", "about": "Ga in place of Rh, from the face inwards. That bears on whether it gathers at the face of a growing film of RhAl, or is buried in it. The face was cut from the crystal with a = 2.99 Å, with Al and Rh outermost.", "method": "Plane-wave PAW DFT in VASP 6.6.1, with its usual datasets at 450 eV. rev-vdW-DF2 made the structures, from the proposals of the learned potential PET-MAD. RPBE, BEEF-vdW and r²SCAN+rVV10 are single points on those, with all lengths scaled to each one's own lattice. The face is an ideal one, in a small cell with no other defect, and energies are electronic unless they say otherwise. The slab is Al36Rh36, 10.7 Å thick with its lowest 24 atoms held, in a cell of 0.76 nm² by 24.1 Å. Its k-mesh is 3×3 for structures and 4×4 shifted for energies, which are extrapolated from a Gaussian smearing of 0.2 eV, and have a dipole correction. The slab's runs have no spin, and each state was tested for a magnet from one start in rev-vdW-DF2. Against rev-vdW-DF2's, lengths are +1.1% in RPBE, +0.7% in BEEF-vdW, -0.5% in r²SCAN+rVV10. The guest is counted from GaH3 less 3/2 H2, in the gas, and the atom that it replaces from solid Rh, which needn't be in equilibrium with this compound.", "search": "One Rh atom was replaced in each of 3 of its planes. At each site, PET-MAD relaxed 32 starts up to 1.5 Å off the site, and DFT the lowest one or two that stayed within 2.4 Å of it and left the other atoms on theirs. Any structure in which whole planes of the film had slid was set aside, even if lower, since these values are for the unfaulted film. The guest may be lower between the atoms, on top of the face, or where a neighbour has filled the site, none of which is sought here, and nor is any barrier.", "known_errors": ["Our check against measurements, mostly quoted ones, had only lone atoms in pure metals, with no halogen and only two on a lattice site. It added the interstitials' zero-point energies. For the deepest H's energy against the enthalpy of solution in the bulk, in 14 cases (H), rev-vdW-DF2 was off by a mean 0.11 eV (24% of their mean size), and by 21% in the changes between them, which met our mark. The first figure is 42% in RPBE, 52% in BEEF-vdW and 23% in r²SCAN+rVV10. For the face's state against the deepest, beside the enthalpy of segregation, in 15 cases (C, S, Si and H), rev-vdW-DF2 was off by a mean 0.29 eV (23% of their mean size), and by 56% in the changes between them, which missed our mark. The first figure is 25% in RPBE, 25% in BEEF-vdW and 30% in r²SCAN+rVV10. Those on a lattice site were off by 0.70 eV (50%) and 0.75 eV (79%), against measurements that we had marked beforehand as weak.", "In random samples, the differences between a case's states and tops moved by a mean 0.01 eV (1% of their mean size) and at most 0.10 eV, in 174 cases, with two more k-points each way in rev-vdW-DF2. Lone atoms' formation energies then moved by a mean 0.01 eV (1% of their mean size) and at most 0.14 eV, in 171 cases. The Bader charges' grid wasn't tested.", "Our DFT code, a second code with its own datasets, differed on the energies between states and tops by a mean 0.02 eV (1% of their mean size) and at most 0.14 eV, in 122 cases, and in r²SCAN+rVV10 by a mean 0.02 eV (1% of their mean size) and at most 0.15 eV, in 122 cases. It didn't repeat the formation energies.", "On lattice sites, a larger slab moved those differences in rev-vdW-DF2 by a mean 0.11 eV (13% of their mean size) and at most 0.53 eV, in 18 cases, and the formation energies by a mean 0.09 eV (5% of their mean size) and at most 0.59 eV, in 20 cases.", "Between the atoms, a larger slab moved those differences in rev-vdW-DF2 by a mean 0.08 eV (4% of their mean size) and at most 0.37 eV, in 9 cases, and the formation energies by a mean 0.05 eV (4% of their mean size) and at most 0.20 eV, in 9 cases.", "With three times the starts, on the same potential, 1 of 119 states and 1 of 15 tops were new or over 0.05 eV lower."], "sites": [{"site_under_the_outermost_atoms_Å": 0.2, "the_guest_lies": "in the site", "formation_energy_eV": {"rev-vdW-DF2": -0.54, "RPBE": -0.14, "BEEF-vdW": -0.29, "r²SCAN+rVV10": -0.49, "range": "0.40 eV, 110% of their mean size", "signs": "agree"}, "energy_over_that_at_4.3_Å_eV": {"rev-vdW-DF2": -2.06, "RPBE": -1.95, "BEEF-vdW": -1.99, "r²SCAN+rVV10": -2.12, "range": "0.17 eV, 8% of their mean size", "signs": "agree"}, "in_rev-vdW-DF2": {"move_off_the_site_Å": 0.57, "height_over_the_clean_face's_outermost_atoms_Å": 0.38, "nearest_neighbours_Å": {"Al": [2.73, 2.73, 2.76, 2.76, 3.0, 3.0], "Rh": [2.82, 2.82, 3.32, 3.33]}, "bader_charge_e": -0.23, "largest_move_of_a_film_atom_Å": 0.22, "it_and_its_neighbours_Å": "Ga 0.00 0.00 0.38; Al -1.57 -2.21 0.00; Al 1.57 2.21 0.01; Al -2.64 0.71 0.00; Al 2.64 -0.71 0.00; Rh -0.93 2.60 -0.16; Rh 0.93 -2.61 -0.16; Al -0.50 1.40 -2.23; Al 0.50 -1.41 -2.23; Rh 1.95 0.69 -2.22; Rh -1.95 -0.69 -2.22"}}, {"site_under_the_outermost_atoms_Å": 2.3, "the_guest_lies": "in the site", "formation_energy_eV": {"rev-vdW-DF2": 0.71, "RPBE": 1.1, "BEEF-vdW": 0.99, "r²SCAN+rVV10": 0.83, "range": "0.39 eV, 43% of their mean size", "signs": "agree"}, "energy_over_that_at_4.3_Å_eV": {"rev-vdW-DF2": -0.81, "RPBE": -0.71, "BEEF-vdW": -0.71, "r²SCAN+rVV10": -0.8, "range": "0.10 eV, 13% of their mean size", "signs": "agree"}, "in_rev-vdW-DF2": {"move_off_the_site_Å": 0.34, "height_over_the_clean_face's_outermost_atoms_Å": -1.91, "nearest_neighbours_Å": {"Rh": [2.64, 2.64, 2.95, 2.95, 3.19, 3.19], "Al": [2.67, 2.67, 2.68, 2.68, 2.77, 2.77, 2.84, 2.84]}, "bader_charge_e": -0.21, "largest_move_of_a_film_atom_Å": 0.37, "it_and_its_neighbours_Å": "Ga 0.00 0.00 -1.91; Rh -1.90 -0.67 -0.21; Rh 1.90 0.67 -0.21; Al -1.53 -2.17 -2.18; Al 1.53 2.17 -2.18; Al 2.57 -0.72 -2.18; Al -2.57 0.73 -2.18; Al 0.53 -1.51 0.35; Al -0.53 1.51 0.35; Al -0.50 1.41 -4.33; Al 0.50 -1.41 -4.33; Rh 0.98 -2.77 -2.25; Rh -0.98 2.77 -2.25; Rh 1.97 0.70 -4.31; Rh -1.97 -0.70 -4.31"}}, {"site_under_the_outermost_atoms_Å": 4.3, "the_guest_lies": "in the site", "formation_energy_eV": {"rev-vdW-DF2": 1.52, "RPBE": 1.81, "BEEF-vdW": 1.7, "r²SCAN+rVV10": 1.63, "range": "0.29 eV, 17% of their mean size", "signs": "agree"}, "in_rev-vdW-DF2": {"move_off_the_site_Å": 0.11, "height_over_the_clean_face's_outermost_atoms_Å": -4.22, "nearest_neighbours_Å": {"Al": [2.66, 2.66, 2.67, 2.67, 2.67, 2.67, 2.72, 2.72], "Rh": [2.83, 2.84, 2.94, 2.94, 3.03, 3.03]}, "bader_charge_e": -0.49, "largest_move_of_a_film_atom_Å": 0.14, "it_and_its_neighbours_Å": "Ga 0.00 0.00 -4.22; Al 1.53 2.17 -4.31; Al -1.53 -2.17 -4.31; Al 2.57 -0.72 -4.31; Al -2.57 0.72 -4.31; Al -0.52 1.47 -2.05; Al 0.52 -1.47 -2.05; Al 0.51 -1.43 -6.48; Al -0.51 1.43 -6.48; Rh 1.95 0.69 -2.28; Rh -1.95 -0.69 -2.28; Rh 0.98 -2.77 -4.32; Rh -0.98 2.77 -4.32; Rh 1.97 0.70 -6.41; Rh -1.97 -0.70 -6.41"}}], "run_times": ["rev-vdW-DF2 single points on a crystal at several volumes in VASP, 2 runs (1 to 2 atoms): 361 to 419 s each on 16 vCPUs (AMD EPYC).", "RPBE single points on a crystal at several volumes in VASP, 2 runs (1 to 2 atoms): 27 to 28 s each on 16 vCPUs (AMD EPYC, Intel Xeon).", "BEEF-vdW single points on a crystal at several volumes in VASP, 2 runs (1 to 2 atoms): 242 to 402 s each on 16 vCPUs (AMD EPYC, Intel Xeon).", "r²SCAN+rVV10 single points on a crystal at several volumes in VASP, 2 runs (1 to 2 atoms): 82 to 111 s each on 16 vCPUs (AMD EPYC).", "a search with the learned potential PET-MAD, 4 runs (72 atoms): 47 to 72 s each on 16 vCPUs (AMD EPYC).", "rev-vdW-DF2 relaxation of a slab in VASP, with the learned potential PET-MAD choosing the steps, 5 runs (72 atoms): 627 to 1,335 s each on 16 vCPUs (AMD EPYC, Intel Xeon).", "rev-vdW-DF2 single point on a slab in VASP, with Bader's charges by critic2, 4 runs (72 atoms): 408 to 827 s each on 16 vCPUs (AMD EPYC, Intel Xeon).", "RPBE, BEEF-vdW and r²SCAN+rVV10 single points on a slab in VASP, 4 runs (72 atoms): 2,301 to 3,670 s each on 16 vCPUs (AMD EPYC, Intel Xeon).", "rev-vdW-DF2 test for spin in VASP, 4 runs (72 atoms): 2,082 to 9,857 s each on 16 vCPUs (AMD EPYC).", "rev-vdW-DF2 relaxation of a molecule, and its single points in four functionals, in VASP, 2 runs (2 to 4 atoms): 132 to 321 s each on 16 vCPUs (AMD EPYC)."]}